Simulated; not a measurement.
{"title": "F• breaking the C–Si back bond of (*Si)₂CF₂, from the C side, on Si(100)-(2×1), with one F on each dimer atom (after 1 F₂)", "sort": "a radical's attack on a back bond", "process": "chemical etching, by neutral molecules or atoms in a vacuum, with no ions, light or solvent", "equation": "(*Si)₂CF₂ + F(g) → (*Si)CF₃ + *Si•", "notation": "A star marks an atom that is bound to the rest of the solid, a dot a dangling bond, and (g) one molecule or atom in the gas.", "surface": "Si(100)-(2×1), with one F on each dimer atom. C took the place of the reacting Si atom. The surface had already been through (*Si)₂(*SiF)CF + F₂(g) → (*Si)₂CF₂ + *SiF₂. Each earlier step gave the lowest such product that a search found, whatever its barrier.", "molecules": ["F, fluorine atom"], "series": [{"series": "A radical breaks one of a surface atom's bonds (the etchant: F; the surface: Si(100)-(2×1), with one F on each dimer atom; the site: 1; the bond: to *Si (a back bond); the atom's end groups: F₂; the atom's bonds to the solid: 2; the atom that the radical attacks: the reacting one; the earlier steps: 1 × F₂)", "what_changes": "the reacting element", "here": "C"}, {"series": "A radical breaks one of a surface atom's bonds (the etchant: F; the surface: Si(100)-(2×1), with one F on each dimer atom; the site: 1; the atom's end groups at first: F; the atom that the radical attacks: the reacting one; the reacting element: C; the kind of bond: one to the solid; the earlier steps' gas: F₂)", "what_changes": "the number of earlier steps on that atom, and where an atom has unlike bonds the one that breaks", "here": "1, (*Si)₂CF₂, bond to *Si (a back bond)"}, {"series": "A radical breaks one of a surface atom's bonds (the etchant: X; the surface: Si(100)-(2×1), with one X on each dimer atom; the site: 1; the bond: to *Si (a back bond); the atom's end groups: X₂; the atom's bonds to the solid: 2; the atom that the radical attacks: the reacting one; the earlier steps: 1 × X₂; the reacting element: C)", "what_changes": "the halogen X", "here": "F"}], "method": {"slab": "The slab was cut from the bulk crystal, with 7 atomic layers and an H-capped back. The lowest 2 layers and their H are held. For this record DFT relaxed all but the 32 held atoms of the slab's 82 (Si₅₅CH₁₆F₁₀), in a periodic cell of 10.87 by 10.87 Å at 90° (1.18 nm²) that is 25 Å high.", "dft": "Plane-wave PAW DFT, with a cutoff of 570 eV (around which the plane waves fade out), a 2×2 mesh of k-points shifted from Γ by 0.5 and 0.5 of a step, Gaussian smearing of 0.01 eV and a dipole correction. Each gas is one molecule in a box, at the same cutoff. Structures were converged on r²SCAN+rVV10's own forces, to 0.03 eV/Å unless a doubt says otherwise, by our optimiser, in which a learned potential only chooses the next point. Each energy is then a single point with a search for lower electronic states, magnetic ones included. The values in HSE06-D3(BJ), rev-vdW-DF2 and RPBE are such single points on r²SCAN+rVV10's structures, and not those methods' own minima or saddles. RPBE has no dispersion term, so can put a state that dispersion binds, as it does a large adsorbed molecule, far too high.", "search": "Paths were searched with the potential PET-MAD (PET-MAD-S 1.6, learned from r²SCAN without spin), with D3(BJ) added. From 2 choices of reacting atoms it relaxed 104 poses with the bonds half made, tried to climb from 12 of them to saddles, and drove the bonds from 26 other starts, and found 4 paths, repeats included. 3 of the lowest paths were then tried in DFT. A path, or another reaction altogether, may exist. Beside those counts, a second search from 28 new starts, with another learned potential, offered DFT two further paths. Paths that begin after some other reaction were refused. Products with no other broken bond were also sought from every side of the bond. In a further try DFT led the etchant to the bond along 5 open lines, which PET-MAD had helped to choose. On a line, one of the etchant's atoms was held near points 0.2 Å apart while the rest relaxed roughly, and was then let go. Saddles were sought freely from the humps of any line that ended as asked. Of 5 starts, 1 gave the step's new bonds with no other change, and 4 took the etchant to another atom or bond. That gave no whole path that could be used.", "zero_point_terms": "They are harmonic, from the vibrations of 10 atoms at and around the reacting bonds, with all the others held.", "warnings": "The optimiser's points go through the program's interface for dynamics, which can warn of a trajectory's energy whenever the search jumps to an unrelated structure. A real change of electronic state at a given structure shows against its single point, and is then listed as a doubt."}, "known_errors": ["For five abstractions of H from silanes and germane by H or Br atoms in the gas, whose measured activation energies are 0.03 to 0.22 eV, r²SCAN+rVV10 and HSE06-D3(BJ) gave no barrier, and CCSD(T) on r²SCAN+rVV10's paths was 67% too low, so all missed our mark. The highest step of one atom's removal didn't predict the measured activation energies of eight whole etches of Si and SiO₂, and missed our mark. Three of those, all by halogens or their atoms, had a stage for which no path to a stable product was found, and the other five were off by 0.8 eV on average (about 80%).", "In a random 44 steps with a whole barrier, a harder search from another seed moved that by a mean 0.04 eV (3%), and lowered no highest saddle by over 0.05 eV, but in two it found only a barrier 0.3 or 0.5 eV (5 or 48%) higher. Of eight with a partial or stray path, it lowered one by 1.05 eV (75% of those barriers' mean). Of 11 with no barrier, it gave a saddle in one. ", "Energies are electronic ones, extrapolated to no smearing, with no zero-point, thermal or entropy terms and no spin–orbit coupling. They hold for this slab and coverage, and the slab's size wasn't varied for this case.", "A surface that earlier steps prepared may not be in its lowest form. ", "So the lack of a path doesn't show that this step is hard."], "doubts": ["Semilocal DFT spreads an unpaired electron too widely, which usually lowers a radical's barriers, and can remove them.", "Some of these results are doubtful; see the notes after them."], "reacting_bonds": {"mechanism_searched": "The radical binds to the reacting C atom, and the bond parts. An attack on the bond's other atom is another step.", "where_the_product's_search_began": "directly", "bonds_to_form": ["C49–F83"], "bonds_to_break": ["C49–Si41"]}, "outcome": "No path for this step was found, so the barrier is unknown. The search ended thus: “The etchant had already reacted where the path began.” The product is the lowest that a separate search with the potential found, relaxed by DFT. One line along which DFT led the etchant ended with the step's bonds made and parted, but only after the etchant had bound to another atom and been led on from there.", "values": [{"quantity": "barrier", "definition": "No path was found.", "eV": null}, {"quantity": "reaction energy", "definition": "The energy of the surface after the step less that of the reactants apart. It's negative where the step releases energy.", "eV": {"r²SCAN+rVV10": -2.79, "HSE06-D3(BJ)": -2.7, "rev-vdW-DF2": -2.84, "RPBE": -2.43}, "agreement": "The slab's 3 methods with dispersion agree on the sign, and span 0.14 eV, or 5% of r²SCAN+rVV10's value. RPBE, without dispersion, has the same sign as r²SCAN+rVV10.", "zero_point_term_to_add_eV": {"r²SCAN+rVV10": 0.1}}], "states": {"about": "All of these are r²SCAN+rVV10's, unless a key names another method. An atom's number is its place in the cell, and a bonded neighbour is any atom within about 1.3 times the sum of the covalent radii, which at a saddle can be a mere contact. Energies count from the surface before the step, with any arriving gas far away. Bader's charges are left out where their basins were doubtful, and on a slab with covalent bonds between like atoms, where their signs can mislead. Löwdin's are on another scale, and are too positive by the electrons that their orbitals miss, as their mean shows. Atoms' moments are Hirshfeld's. A slab's gap and edges are those of the whole thin slab at its k-points, surface states and underside included, so they aren't the material's own. Those points omit Γ, so they can overstate even the slab's gap, and serve only to compare states. The dipole is the whole cell's, and is positive where its positive end is on top.", "in_order": [{"state": "the surface before the step", "is": "a minimum", "lengths_Å": {"C49–Si41": 2.0}, "bonded_neighbours_Å": {"Si41": "C49 2.00, Si37 2.35, Si34 2.36, Si50 2.41", "C49": "F81 1.38, F73 1.39, Si41 2.00, Si48 2.00"}, "loewdin_charges_e": {"Si41": 0.23, "C49": 0.22, "mean of all atoms": 0.04}, "gap_eV": {"r²SCAN+rVV10": 1.44, "HSE06-D3(BJ)": 1.91}, "band_edges_from_the_vacuum_eV": {"r²SCAN+rVV10": {"highest_filled": -6.77, "lowest_empty": -5.33}, "HSE06-D3(BJ)": {"highest_filled": -7.16, "lowest_empty": -5.24}}, "dipole_e_Å": -1.01}, {"state": "the arriving gas", "is": "an atom of F", "bonded_neighbours_Å": {"F83": "none"}, "loewdin_charges_e": {"F83": 0.0, "mean of all atoms": 0.0}, "moments_muB": {"molecule": 1.0, "F83": 1.0}}, {"state": "the surface after the step", "is": "a minimum", "energy_eV": -2.79, "lengths_Å": {"C49–F83": 1.36, "C49–Si41": 3.63}, "bonded_neighbours_Å": {"Si41": "Si37 2.31, Si50 2.32, Si34 2.34", "C49": "F81 1.33, F83 1.36, F73 1.37, Si48 1.97", "F83": "C49 1.36"}, "loewdin_charges_e": {"Si41": 0.01, "C49": 0.69, "F83": -0.23, "mean of all atoms": 0.04}, "moments_muB": {"cell": 1.0, "Si41": 0.52}, "gap_eV": {"r²SCAN+rVV10": 0.93, "HSE06-D3(BJ)": 1.29}, "band_edges_from_the_vacuum_eV": {"r²SCAN+rVV10": {"highest_filled": -6.39, "lowest_empty": -5.46}, "HSE06-D3(BJ)": {"highest_filled": -6.69, "lowest_empty": -5.4}}, "dipole_e_Å": -1.01}]}, "structures": {"about": "Positions in Å of the reacting groups and the atoms that hold them, with the vacuum along +z. The minima and saddles are r²SCAN+rVV10's. The slab is periodic in its plane, so two bonded atoms may be printed a cell apart.", "the surface before the step": "Si34 2.70 8.17 12.43; Si37 5.39 5.38 12.28; Si41 3.99 6.65 13.68; Si48 1.50 4.16 13.68; C49 2.70 5.45 14.62; Si50 5.83 7.58 14.93; F73 1.87 6.28 15.36; F81 3.43 4.72 15.55", "the surface after the step": "Si34 2.72 8.15 12.43; Si37 5.45 5.40 12.26; Si41 4.22 6.80 13.62; Si48 1.23 4.00 13.78; C49 1.54 5.11 15.37; Si50 5.93 7.62 14.96; F73 1.87 6.42 15.16; F81 2.42 4.62 16.25; F83 0.33 5.17 16.00"}, "notes_on_the_results": {"doubts": ["One of the potential's lowest adsorbed complexes reacted as DFT relaxed it, by this step or another, so there may be a way with no barrier.", "The program warned of the electronic state or energy of the surface after the step (changed spin)."]}, "run_times": ["r²SCAN+rVV10 relaxation, with the learned potential PET-MAD choosing the steps, 14 runs (80 to 83 atoms): 41 to 2,599 s each on 16 vCPUs (AMD EPYC, Intel Xeon).", "r²SCAN+rVV10 single point, with a search for lower electronic states, 17 runs (80 to 83 atoms): 57 to 577 s each on 16 vCPUs (AMD EPYC, Intel Xeon, Intel Xeon 6975P-C).", "search for the lowest product with the learned potential PET-MAD and D3(BJ), 2 runs (82 to 83 atoms): 173 to 178 s each on 16 vCPUs (AMD EPYC, Intel Xeon).", "r²SCAN+rVV10 relaxation of a molecule in the DFT code, with the learned potential PET-MAD choosing the steps, 2 runs (1 to 2 atoms): 16 to 19 s each on 8 vCPUs (AMD EPYC).", "r²SCAN+rVV10 single point of a molecule in the DFT code, with a search for lower electronic states, 2 runs (1 to 2 atoms): 18 to 22 s each on 8 vCPUs (AMD EPYC).", "relaxations with the learned potential PET-MAD and D3(BJ) (82 atoms): 129 s on 8 vCPUs (AMD EPYC).", "search for the step's paths with the learned potential PET-MAD and D3(BJ), 2 runs (83 atoms): 1,011 to 2,685 s each on 16 vCPUs (AMD EPYC).", "starts for a second search with the learned potential PET-MAD and D3(BJ), 2 runs (83 atoms): 246 to 321 s each on 8 vCPUs (AMD EPYC).", "searches for saddles and their ends with a learned potential, and not DFT, 2 runs (83 atoms): 26 to 132 s each on one shared H100.", "single points on a second search's paths with the learned potential PET-MAD and D3(BJ), 2 runs (83 atoms): 39 to 101 s each on 4 vCPUs (AMD EPYC).", "r²SCAN+rVV10 search for saddles and their ends in the DFT code, with the learned potential PET-MAD choosing the steps, 2 runs (83 atoms): 2,356 to 3,363 s each on 16 vCPUs (AMD EPYC, Intel Xeon).", "rev-vdW-DF2 single point of a molecule in the DFT code, with a search for lower electronic states (1 atoms): 17 s on 8 vCPUs (AMD EPYC).", "RPBE single point of a molecule in the DFT code, with a search for lower electronic states (1 atoms): 8 s on 8 vCPUs (AMD EPYC).", "HSE06-D3(BJ) single point of a molecule in the DFT code, with a search for lower electronic states (1 atoms): 10 s on 8 vCPUs (AMD EPYC).", "rev-vdW-DF2 single point, with a search for lower electronic states, 2 runs (82 to 83 atoms): 85 to 113 s each on 16 vCPUs (Intel Xeon).", "RPBE single point, with a search for lower electronic states, 2 runs (82 to 83 atoms): 65 to 115 s each on 16 vCPUs (Intel Xeon, Intel Xeon 6975P-C).", "HSE06-D3(BJ) single point, with a search for lower electronic states, 2 runs (82 to 83 atoms): 17 to 19 s each on one H100.", "r²SCAN+rVV10 force constants by finite differences in the DFT code, 6 runs (82 to 83 atoms): 520 to 2,422 s each on 16 vCPUs (AMD EPYC 9755, Intel Xeon 6975P-C).", "r²SCAN+rVV10 force constants by finite differences in the DFT code (1 atoms): 24 s on 8 vCPUs (AMD EPYC).", "rev-vdW-DF2 single points on 3 structures in the DFT code, with a search for lower electronic states (83 atoms): 301 s on 16 vCPUs (Intel Xeon).", "RPBE single points on 3 structures in the DFT code, with a search for lower electronic states (83 atoms): 349 s on 16 vCPUs (AMD EPYC 9755).", "HSE06-D3(BJ) single points on 3 structures in the DFT code, with a search for lower electronic states (83 atoms): 52 s on one H100.", "search for open lines to the bond with the learned potential PET-MAD and D3(BJ) (83 atoms): 742 s on 16 vCPUs (AMD EPYC).", "r²SCAN+rVV10 search for a direct attack in the DFT code, with the learned potential PET-MAD choosing the steps, 5 runs (83 atoms): 1,097 to 4,204 s each on 16 vCPUs (AMD EPYC, Intel Xeon).", "search for an intact product with the learned potential PET-MAD and D3(BJ) (83 atoms): 361 s on 16 vCPUs (AMD EPYC)."]}